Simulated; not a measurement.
{"material": "A free film of wurtzite (P6₃mc) ZnO with (10-10) faces, 6 layers of cations thick, in a 2×1 cell, at its crystal's own lattice, with 1 × (3 O replaced by 2 N) on each face of the cell", "series": ["A free film of wurtzite (P6₃mc) ZnO with (10-10) faces, 6 layers of cations thick, in a 2×1 cell, at its crystal's own lattice, with both faces ended alike. What changes is the ending."], "method": "Plane-wave PAW DFT in VASP 6.6.1, with static nuclei and a 600 eV cutoff, on a neutral periodic film of Zn24O18N4 with 14 Å of vacuum and a dipole correction. It was cut from the crystal's r²SCAN+rVV10 structure (indexed on a cell of 3.231, 3.231 and 5.200 Å at 90.0°, 90.0° and 120.0°), with a face of 6.461 × 5.200 Å at 90.0°. Energies are on a 3×2 k-mesh that is shifted off Γ. Levels are on a 3×4 one with Γ, which can miss a band's edge, and so are HSE06's energies, as differences from r²SCAN+rVV10's. One-shot HSE06 is HSE06's energy and levels on r²SCAN+rVV10's orbitals, without self-consistency. There is no vibrational energy, substrate or electrode. The learned potential PET-MAD, with an electrostatic term of ours, relaxed 660 arrangements of a face on 2 cuts of the crystal, with the inside held, and then 32 whole films. With its steps, r²SCAN+rVV10 relaxed 1 structure. No larger cell was searched, and no other phase unless the film fell into it. Its cations were cut only as they can be in the face's smallest cell. Every atom was free, with no symmetry. The other functionals' values are single points on that structure and on its crystal's. By our own marks, a film keeps its phase if at most a twentieth of its middle layers' bonds break, as few are new, and as vectors they lie within 0.28 Å of the crystal's on average. A bond that moves by over 1.2 Å counts as broken.", "known_errors": ["We have no measured energy for this sort of ending.", "The crystals' ionisation energies in HSE06, one-shot or self-consistent, against 9 from photoemission on oxides and GaN: 7% off on average (our mark is 10%), and 3 are too large in size; the changes between them are 71% off (mark 50%), and 24 of 27 go the right way. This missed our marks.", "A search with twice the effort, from another seed, found a lower form, by over 0.02 J/m², in 3 of 34 films with an ending or moved ions that keep their phase. The largest gain was 0.09 J/m², or 8% of their mean surface energy.", "The records give the forms so found, but a film with no such start may have missed as much.", "In PBEsol, Quantum ESPRESSO's energies for each area differ from VASP's by 1.1% on average, in 82 of our bare films.", "On average over the 27 of our bare ZnO films that had both, one-shot HSE06 differs from self-consistent HSE06 by 0.4% in the energy for each area, +0.32 eV (+5.0%) in the ionisation energy and +0.09 eV (+3.4%) in the gap."], "thickness_at_the_crystal's_density_nm": 1.68, "r²SCAN+rVV10_phase": "Of the 48 bonds that its middle has as cut, it has broken 0, and it has made 0 new. As vectors they lie 0.02 Å from the crystal's. The coordination there is 4.0. So it keeps its phase.", "energies": {"about": "The film's energy over that of its crystal and the gases, for the area of its two faces, so it's their mean. The cell takes up 4 NH3 and gives off 6 H2O, as free molecules at 0 K.", "surface_energy_J_per_m2": {"r²SCAN+rVV10": 3.394, "r²SCAN": 3.177, "PBEsol": 2.745, "LDA": 3.062, "one-shot HSE06": 2.962, "spread_as_percent_of_the_main_value": 19}, "the_compound's_usual_phase": "wurtzite (P6₃mc)", "the_film's_energy_over_that_phase's_crystal_and_the_gases_meV_per_cation": {"r²SCAN+rVV10": 593.2, "r²SCAN": 555.3, "PBEsol": 479.6, "LDA": 535.1, "one-shot HSE06": 517.6}, "coverage": "2.98 × (3 O replaced by 2 N) per nm²", "energy_of_the_change_from_the_bare_film_eV": {"for": "each (3 O replaced by 2 N)", "r²SCAN+rVV10": 4.408, "r²SCAN": 4.32, "PBEsol": 3.659, "LDA": 4.043, "one-shot HSE06": 4.096, "methods_agree_on_the_sign": "yes"}}, "r²SCAN+rVV10_stress": {"about": "The film's stress beyond its crystal's, as the mean of its two faces. It's positive where a face would shrink, and x is along the cell's first axis.", "surface_stress_N_per_m": {"xx": -4.05, "yy": -1.8, "xy": 0.0}}, "r²SCAN+rVV10_polarisation": {"cations'_mean_shift_against_the_anions_along_x_y_and_the_normal_A": {"in_the_crystal": [0.0, 0.624, 0.0], "in_the_film's_middle": [0.0, 0.623, 0.0]}, "about_that_shift": "The film's is the crystal's, plus the mean change in each middle cation's offset from the centre of the 5 anions that are its nearest in the unstrained crystal.", "that_shift_in_the_middle_along_the_crystal's_as_percent_of_it": 100}, "levels_eV": {"the_top's_vacuum_over_the_bottom's": {"r²SCAN+rVV10": -0.01, "r²SCAN": -0.01, "PBEsol": -0.01, "LDA": -0.01}, "about_the_edges": "Against the vacuum beside each face. The film's own edges are its last filled and first empty levels, wherever in the film they lie. The crystal's edges are those of the bulk, placed by the mean potential at the middle layers' cations, so they leave out surface states and confinement.", "the_film's_own_edges": {"r²SCAN+rVV10": {"top": {"ionisation_energy": 5.07, "electron_affinity": 4.35}, "bottom": {"ionisation_energy": 5.08, "electron_affinity": 4.35}, "gap": 0.73}, "one-shot HSE06": {"top": {"ionisation_energy": 5.96, "electron_affinity": 4.08}, "bottom": {"ionisation_energy": 5.97, "electron_affinity": 4.09}, "gap": 1.88}}, "the_crystal's_edges": {"r²SCAN+rVV10": {"top": {"ionisation_energy": 5.67, "electron_affinity": 4.49}, "bottom": {"ionisation_energy": 5.68, "electron_affinity": 4.49}, "gap": 1.19}, "one-shot HSE06": {"top": {"ionisation_energy": 6.73, "electron_affinity": 4.15}, "bottom": {"ionisation_energy": 6.74, "electron_affinity": 4.16}, "gap": 2.58}}, "change_in_the_crystal's_ionisation_energy_from_the_bare_film_as_the_faces'_mean": {"r²SCAN+rVV10": -0.58, "one-shot HSE06": -0.58, "methods_agree_on_the_sign": "yes"}}, "r²SCAN+rVV10_structure": {"about": "Coordinations are Hoppe's effective ones, with their weighted bond lengths. An anion's charge is Bader's, with its hydrogens'. A face's anions are those down to 1.2 Å under its outer layer of cations.", "space_group_within_0.05_A": "Pmc2_1", "its_cut_leaves_two_like_faces": true, "the_crystal": {"coordination": 4.0, "bond_A": 1.969, "bader_charge_e": 1.27, "anions": ["4 O on 4 cations at 1.97 Å, -1.27 e"]}, "layers_of_cations_from_the_top": {"coordination": [2.7, 4.0, 4.0, 4.0, 4.0, 2.7], "bond_A": [1.879, 1.982, 1.969, 1.969, 1.982, 1.879], "bader_charge_e": [1.05, 1.24, 1.27, 1.27, 1.24, 1.05]}, "spacings_between_them_A": [2.628, 2.821, 2.803, 2.821, 2.629], "their_changes_from_the_crystal's_percent": [-6.1, 0.8, 0.2, 0.8, -6.0], "each_face's_anions_and_any_foreign_ones_inside": {"top": ["2 N on 4 cations at 1.89 Å, -1.44 e", "1 O on 3 cations at 1.89 Å, -1.21 e"], "bottom": ["2 N on 4 cations at 1.89 Å, -1.44 e", "1 O on 3 cations at 1.89 Å, -1.21 e"]}, "cell_A": [[6.461, 0.0, 0.0], [0.0, 5.2, 0.0], [0.0, 0.0, 29.3]], "fractional_positions": {"O": "0.4985 0.8849 0.7605; 0.7471 0.8760 0.6600; 0.2497 0.8761 0.6599; 0.9983 0.3790 0.6279; 0.4984 0.3767 0.6265; 0.9983 0.8779 0.5647; 0.4983 0.8766 0.5631; 0.7499 0.3773 0.5317; 0.2466 0.3774 0.5317; 0.2467 0.8775 0.4683; 0.7498 0.8775 0.4683; 0.4983 0.3769 0.4369; 0.9983 0.3783 0.4353; 0.4986 0.8773 0.3736; 0.9984 0.8799 0.3721; 0.2497 0.3770 0.3401; 0.7473 0.3769 0.3400; 0.4984 0.3858 0.2395", "Zn": "0.4985 0.5282 0.7530; 0.9986 0.4205 0.7406; 0.7059 0.0161 0.7209; 0.2914 0.0161 0.7209; 0.7450 0.4920 0.6610; 0.2517 0.4920 0.6610; 0.9983 0.9991 0.6284; 0.4985 0.9971 0.6260; 0.9982 0.4974 0.5645; 0.4982 0.4964 0.5631; 0.2461 0.9975 0.5319; 0.7505 0.9975 0.5319; 0.7505 0.4977 0.4682; 0.2461 0.4977 0.4681; 0.4982 0.9966 0.4369; 0.9982 0.9977 0.4356; 0.4986 0.4976 0.3740; 0.9984 0.5001 0.3717; 0.2518 0.9930 0.3390; 0.7452 0.9929 0.3390; 0.2913 0.5170 0.2791; 0.7060 0.5168 0.2791; 0.9986 0.9210 0.2594; 0.4985 0.0292 0.2471", "N": "0.7345 0.3800 0.7260; 0.2627 0.3800 0.7259; 0.2627 0.8809 0.2741; 0.7345 0.8808 0.2741"}}, "run_times": ["a crystal's r²SCAN+rVV10 relaxation in VASP, with steps from PET-MAD (4 atoms): 283 s on 8 vCPUs (AMD EPYC).", "a search of the faces with the learned potential PET-MAD, 7 runs (24 to 46 atoms): 106 to 250 s each on 16 vCPUs (AMD EPYC, Intel Xeon).", "a film's r²SCAN+rVV10 relaxation in VASP, with steps from PET-MAD, 3 runs (24 to 46 atoms): 346 to 1,498 s each on 16 vCPUs (AMD EPYC, Intel Xeon).", "relaxations with the learned potential PET-MAD, 3 runs (24 to 46 atoms): 13 to 35 s each on 8 vCPUs (AMD EPYC, Intel Xeon).", "a film's single points in VASP, in r²SCAN+rVV10, r²SCAN, PBEsol and the LDA, with Bader's charges by critic2, 2 runs (24 to 46 atoms): 473 to 1,836 s each on 16 vCPUs (AMD EPYC).", "a film's one-shot HSE06 single point in VASP, after one in r²SCAN+rVV10, 2 runs (24 to 46 atoms): 803 to 2,131 s each on 16 vCPUs (AMD EPYC, Intel Xeon).", "a crystal's single points in VASP, in r²SCAN+rVV10, r²SCAN, PBEsol and the LDA, with Bader's charges by critic2, 3 runs (4 to 8 atoms): 141 to 281 s each on 8 vCPUs (AMD EPYC, Intel Xeon).", "a crystal's one-shot HSE06 single point in VASP, after one in r²SCAN+rVV10 (8 atoms): 327 s on 16 vCPUs (AMD EPYC).", "a crystal's one-shot HSE06 single point in VASP, after one in r²SCAN+rVV10, 2 runs (4 atoms): 348 to 370 s each on 8 vCPUs (AMD EPYC).", "a film's r²SCAN+rVV10 single point in VASP, as a triplet (24 atoms): 485 s on 16 vCPUs (Intel Xeon).", "a molecule's r²SCAN+rVV10 relaxation in VASP, and its single points in the other functionals, 2 runs (3 to 4 atoms): 344 to 457 s each on 16 vCPUs (AMD EPYC, Intel Xeon)."]}